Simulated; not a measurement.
{"formula": "K2TeO3", "space_group": "P-3", "property": "point defect", "of": {"defect": "N on O's site"}, "method": {"name": "HSE06 supercell at one k-point, with the atoms held where r²SCAN left them after a search in PBEsol, and corrected for its size", "program": "VASP 6.6.1, with our DFT code for the band gap and the permittivities, and pydefect 0.10.1 for the correction"}, "notes": ["Charges from +3 to −1 were calculated, in a supercell of 72 atoms whose images lie 10.9 Å apart. There, at one mean-value k-point, away from Γ, VASP relaxed 20 defect structures with PBEsol, and then, with r²SCAN, the best at each charge that the defect held. A relaxation stops, often at its first step in the second functional, once it is predicted to gain under 4 meV more in the first or 8 meV in the second, and that gain is counted. One that runs out of steps may have up to 50 meV left. The size correction (after Kumagai and Oba) uses a static permittivity of 5.6 to 7.1 by axis.", "Each charge's spin was chosen at a k-point that splits degenerate levels, and in PBEsol unless another came close there, so a higher one may be the true one. Only the nearest neighbours are listed, so longer bonds may be left out.", "The remaining notes are on the crystal's structure and ground state.", "The gap in r²SCAN is typically 20 to 30% too narrow, by our tests."], "caution": "Some of these results are doubtful; see the notes after them.", "structure": {"cell": {"a": 6.293, "c": 7.045}, "sites": [["K", "1a", 0, 0, 0], ["K", "1b", 0, 0, 0.5], ["K", "2d", "1/3", "2/3", 0.1211], ["Te", "2d", "1/3", "2/3", 0.6419], ["O", "6g", 0.1058, 0.3792, 0.7635]], "relaxed_in": "r²SCAN", "starting_structure": "a measured one from the Crystallography Open Database"}, "values": {"host_band_gap_eV": 4.76, "stable_charges": null, "transition_levels": [{"charges": "+3/+2", "above_valence_band_eV": 0.98, "below_conduction_band_eV": 3.78}, {"charges": "+2/0", "above_valence_band_eV": null, "below_conduction_band_eV": null}, {"charges": "0/-1", "above_valence_band_eV": 2.63, "below_conduction_band_eV": 2.13}]}, "ground_state": {"method": "r²SCAN", "program": "our DFT code", "energy_above_hull_meV_per_atom": 0, "magnetic_order": "none"}, "notes_on_the_results": {"notes": ["VASP then ran HSE06 on five of the defect's structures and on the perfect cell, with the atoms held. Those are the states that were stable in r²SCAN or might become so, and the hybrid hasn't tested any other charge. The valence-band top is the perfect cell's highest level, moved by r²SCAN's step from its k-point to the true top, and the gap of 4.8 eV is HSE06's by our DFT code. These values leave out spin–orbit coupling, which hardly changes the ground state's gap.", "The study in r²SCAN has these doubts. The closed shell at a charge of +1 came out unstable beside a stable open one, from whose structure it wasn't started. So a lower form or spin of it may have been missed, and its energy and levels aren't settled. The hybrid ran only on its structures, so a level beside a charge of +1 isn't settled here either.", "As the Fermi level rises through the gap, the defect's charge seems to go from +3 to +2, then 0, then −1. (+3/+2) lies 0.98 eV above the valence-band top and 3.78 eV below the conduction-band bottom. (+2/0) isn't settled, and came out 1.31 eV above the valence-band top and 3.44 eV below the conduction-band bottom. It takes more than one electron at once (negative U), and there the charge +1 lies 0.22 eV higher. (0/−1) lies 2.63 eV above the valence-band top and 2.13 eV below the conduction-band bottom.", "Counting from the valence-band top, the study from r²SCAN's energies, in the same gap, has (+3/+2) at 0.88 eV; (+2/0) at 1.18 eV; (0/−1) at 2.58 eV. Not all of that study's levels are settled.", "At a charge of −1, it has 1 Te at 1.87 Å and 3 K at 2.70 to 2.75 Å, where O had 1 Te at 1.86 Å and 3 K at 2.71 to 2.83 Å. At a charge of 0, with one unpaired electron and 83% of the atoms' spin on one N, it has 1 Te at 1.94 Å and 3 K at 2.81 to 2.86 Å, where O had 1 Te at 1.86 Å and 3 K at 2.71 to 2.83 Å. At a charge of +2, with one unpaired electron and 93% of the atoms' spin on one N and one O, it has 1 O at 1.32 Å and 1 K at 2.94 Å, where O had 1 Te at 1.86 Å and 2 K at 2.71 to 2.75 Å (of which 1 K is now 3.14 Å away and 1 Te is now 2.11 Å away), and lies 0.3 Å off the site, and one O atom has moved 2.1 Å towards the defect's site. At a charge of +3, with two unpaired electrons and 90% of the atoms' spin on one N and one O, it has 1 O at 1.23 Å, where O had 1 Te at 1.86 Å and 2 K at 2.71 to 2.75 Å (of which 2 K are now 2.98 to 3.19 Å away and 1 Te is now 2.41 Å away), and one O atom has moved 2.2 Å towards the defect's site.", "At a charge of +2, HSE06 leaves a force of 0.8 eV/Å, net of any in the perfect cell, on an atom, so that state might gain up to some tenths of an eV by relaxing.", "At a charge of +3 and +1 at least one starting structure didn't settle, or rearranged the whole cell, and is left out.", "HSE06 often makes so wide a gap too narrow, by a few tenths of an eV or, in the widest, by over 2 eV, so levels may lie further from one edge or both than is given, and one just inside the true gap may be missed.", "Another form of this crystal is 3 meV per atom lower, so this one may be unstable to a distortion that this supercell can't hold."], "on_the_method": {"known_error": "Only two deep acceptors' levels were checked, which were 0.06 and 0.13 eV deeper than measured."}}, "run_times": {"this_property": ["Our DFT code, r²SCAN single point (12 atoms, 4×4×4 k-mesh): 8 s on 4 vCPUs (AMD EPYC).", "Our DFT code, HSE06 single point with band energies (12 atoms, 3×3×3 k-mesh, bands at 3 k-points): 43 s on 16 vCPUs (AMD EPYC).", "Our DFT code, r²SCAN single point with band energies (12 atoms, 81 k-points, bands at 4 k-points): 9 s on 4 vCPUs (AMD EPYC).", "Our DFT code, r²SCAN DFPT Γ-point phonons, permittivity and Born charges with their ground state (12 atoms, 4×4×4 k-mesh, further k-points of its own for the field's response): 24 s on 16 vCPUs (AMD EPYC).", "pydefect, finite-size charge corrections, 25 runs: 1 to 3 s each on 4 vCPUs (AMD EPYC), summing to 55 s.", "Its runs, timed or not, include those on the perfect crystal, and the semilocal search for the defect's structures."]}}